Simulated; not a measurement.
{"formula": "Mn2CoRu", "space_group": "Imm2", "property": "Mössbauer parameters", "of": {"nucleus": "99Ru"}, "method": {"name": "r²SCAN", "program": "dft", "known_error": "In our tests its isomer shifts missed 11 measured ones by 0.06 mm/s on average, of a range of 1.9."}, "notes": ["The parameters are for atoms at rest. Velocities are for the γ ray of 89.4 keV. The coupling is eQVzz, for the excited level's tabulated quadrupole moment Q of +231 mb (Stone, IAEA, INDC(NDS)-0833, 2021).", "The hyperfine field rests on the calculated magnetic order, leaves out its orbital and dipolar parts, which can be as large, and isn't given as a value. In our tests on two oxides, with parallel spins, it was 0.9 and 2.9 times the measured one.", "The isomer shift is against Ru metal, from the density at the nucleus by a straight line that is fitted to the measured shifts of 11 sites. Four of those are complex ions, which we calculated in salts of our own choice. We haven't compared this nucleus's calculated couplings with measured ones.", "The gradients are those of the magnetic state, whose order, uneven filling of the orbitals or slight distortion can give a site a gradient or an asymmetry that the structure's symmetry forbids.", "The remaining notes are on the crystal's structure and ground state.", "r²SCAN puts the magnetic metals Cr, Fe and Co too low in energy beside many of their compounds, so one that has been made can seem unstable, most of all where that element is among its competing phases.", "A non-collinear magnetic order, of which none was calculated, may be lower.", "r²SCAN can give a metal moments that are too large, or that the real one lacks, and can choose the wrong order.", "r²SCAN's large moments on Mn made several metals' volumes over 5% too large in our tests."], "values": {"sites": {"Ru": {"isomer_shift_mm_per_s": -0.05, "quadrupole_coupling_mm_per_s": -0.18, "Vzz_1e21_V_per_m2": -2.3, "asymmetry": 0.58, "Vzz_axis": "along a", "contact_hyperfine_field_T": null}}}, "structure": {"cell": {"a": 3.065, "b": 4.126, "c": 8.222}, "sites": [["Mn", "2a", 0, 0, 0], ["Mn", "2b", 0, 0.5, 0.2426], ["Co", "2a", 0, 0, 0.4987], ["Ru", "2b", 0, 0.5, 0.757]], "relaxed_in": "r²SCAN", "starting_structure": "a calculated one from the Alexandria database"}, "ground_state": {"method": "r²SCAN", "program": "dft", "energy_above_hull_meV_per_atom": 65, "magnetic_order": "antiferromagnetic"}, "notes_on_the_results": {"notes": ["At Ru the calculation gives a contact hyperfine field of size 15.2 T.", "By Löwdin's projections, Ru's d orbitals hold 7.56 electrons, and dxy + dx²−y² − (dxz + dyz)/2 − dz² is 0.00, with z along the axis of Vzz. These counts move charge from anions to cations, so they compare only between sites with like neighbours, and to about 0.03 electron. A positive imbalance makes Vzz more positive, but uneven p orbitals, which aren't counted, often outweigh it.", "The remaining notes are on the crystal's structure and ground state.", "The crystal's relaxation began in space group I-4m2 with 4 atoms in the primitive cell, and didn't keep that symmetry."]}, "run_times": {"this_property": ["r²SCAN single point with electric field gradients, 2 runs (8 atoms, spin-polarised): 29 s (1,848 k-points) and 48 s (3,724 k-points) on 16 vCPUs (AMD EPYC).", "r²SCAN single point (8 atoms, 864 k-points, spin-polarised): 19 s on 16 vCPUs (AMD EPYC).", "Together these used 26 vCPU-minutes."]}}